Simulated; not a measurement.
{"formula": "BaYS2", "space_group": "R3m", "property": "Bader charges", "method": {"name": "r²SCAN+rVV10, with Bader's analysis of the density", "program": "our DFT code", "known_error": "In our tests on over 100 crystals, our DFT code's and VASP's mean charges of an element differed by 0.01 e in the median, and by about 0.3 e at most, in perchlorates, where our DFT code's match a calculation with all the electrons."}, "notes": ["Sites are numbered by element in the order of the structure's list, and are given only where an element's atoms differ by 0.05 e or more.", "A Bader charge is not an oxidation state: in a salt it's usually smaller, and in an alloy it also counts how the atoms share the space.", "Our own script averages the atoms' charges, and gives any maximum of the density on a bond between two like atoms of a non-metal or metalloid to those atoms.", "Electrons between the atoms, as in an electride, count as an atom's unless the density has a maximum there."], "caution": "The crystal's structure or ground state is in some doubt; see the notes after the results.", "values": {"mean_charges_e": {"Ba": 1.19, "Y": 1.88, "S": -1.53}, "charges_of_unlike_sites_e": {"S1": -1.57, "S2": -1.49}, "mean_basin_volumes_Å3": {"Ba": 27.9, "Y": 15.3, "S": 30.0}}, "structure": {"cell": {"a": 4.016, "c": 22.144}, "sites": [["Ba", "3a", 0, 0, 0], ["Y", "3a", 0, 0, 0.173], ["S", "3a", 0, 0, 0.574], ["S", "3a", 0, 0, 0.7678]], "relaxed_in": "r²SCAN+rVV10", "starting_structure": "a calculated one from the Alexandria database"}, "ground_state": {"method": "r²SCAN+rVV10", "program": "our DFT code", "energy_above_hull_meV_per_atom": 86, "magnetic_order": "none"}, "notes_on_the_results": {"notes": ["The remaining notes are on the crystal's structure and ground state.", "Another structure of this formula, one from Alexandria in space group R-3m, lies 78 meV per atom below the crystal."]}, "run_times": {"this_property": ["Our DFT code, r²SCAN+rVV10 single point with Bader charges (4 atoms, 2,646 k-points): 32 s on 4 vCPUs (Intel Xeon)."]}}